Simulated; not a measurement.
{"formula": "SrZrF6", "space_group": "Fm-3m", "property": "relaxed structure and formation energy", "method": {"name": "r²SCAN", "program": "dft", "known_error": "On oxides and halides in our tests, it missed measured formation enthalpies by 0.07 eV per atom and volumes by 1% on average. Its competing phases and elements may have used any of our builds. Put on one zero, their energies agreed within 0.13 meV per atom in nine of ten, but about one magnetic run in fifty ended in another state."}, "notes": ["A learned potential took the relaxation's first steps, and DFT finished it. No distortion of lower symmetry was looked for, except any that an order of spins or orbitals brings, so the crystal may be unstable against one.", "The hull is built from a list of measured and predicted phases of these elements, in the same method. Most of those were relaxed by a learned potential and then loosely by DFT, which in a few left the potential's cell as it was.", "In our tests the cohesive energies of 22 transition metals missed by 0.4 eV per atom on average, and a compound carries its elements' errors in proportion.", "The formation energy is relative to fcc Sr (ferromagnetic in r²SCAN, unlike the real metal; the moments lower that metal by about 8 meV per Sr atom), ω-Zr (lower in r²SCAN than its usual form) and F₂ molecules.", "The gap of a halide in r²SCAN is typically 25 to 35% too narrow, by our tests."], "values": {"formation_energy_eV_per_atom": -4.106, "energy_above_hull_meV_per_atom": 58, "cohesive_energy_eV_per_atom": 5.7, "band_gap_eV": 7.8, "gap_is_direct": true, "least_direct_gap_eV": 7.8, "density_g_per_cm3": 2.79, "volume_Å3_per_atom": 21.76, "magnetic_order": "none", "dimensions_of_bonding": 3, "is_polar": false, "nearest_neighbours_Å": {"Zr–F": 2.02, "Sr–F": 2.42}, "neighbours": {"Sr": "6 F at 2.42 Å [SrF₆ octahedron]", "Zr": "6 F at 2.02 Å [ZrF₆ octahedron]", "F": "1 Zr at 2.02 Å and 1 Sr at 2.42 Å"}, "lowest_mixture_of_other_formulas": [{"formula": "Sr5Zr3F22", "space_group": "P2_12_12", "share_of_atoms": 0.75, "formation_energy_eV_per_atom": -4.192, "structure_is_from": "the Materials Project"}, {"formula": "ZrF4", "space_group": "P2_1/c", "share_of_atoms": 0.25, "formation_energy_eV_per_atom": -4.045, "structure_is_from": "the Materials Project"}], "energy_above_that_mixture_meV_per_atom": 50}, "structure": {"cell": {"a": 8.864}, "sites": [["Sr", "4a", 0, 0, 0], ["Zr", "4b", 0.5, 0.5, 0.5], ["F", "24e", 0.2726, 0, 0]], "relaxed_in": "r²SCAN", "before_relaxation": {"source": "a calculated one from the Open Quantum Materials Database", "space_group": "Fm-3m", "cell": {"a": 8.692}, "sites": [["Sr", "4a", 0, 0, 0], ["Zr", "4b", 0.5, 0.5, 0.5], ["F", "24e", 0.2683, 0, 0]]}}, "notes_on_the_results": {"notes": ["Through its 6 F, Sr shares corners with 6 Zr. Through its 6 F, Zr shares corners with 6 Sr.", "The crystal lies 58 meV per atom above another structure of this formula, one from the Materials Project in space group Cmme. That structure has a formation energy of −4.164 eV per atom and 13.8 Å³ per atom, and is listed with 16 atoms in its primitive cell. On its own mesh of k-points, that structure's gap is 7.2 eV in r²SCAN.", "The relaxed crystal is itself among the listed phases, one built by analogy.", "No moments survive from a start with parallel spins.", "The band gap is direct, at Γ."]}, "run_times": {"relaxation_and_ground_state": ["The learned potential PET-MAD, first guess at the structure, which DFT may not use (8 atoms): 18 s on 4 vCPUs (AMD EPYC).", "r²SCAN single point, 2 runs (8 atoms): 8 s (6×6×6 k-mesh) and 10 s (4×4×4 k-mesh, spin-polarised) on 4 vCPUs (Intel Xeon).", "r²SCAN relaxation (8 atoms, 4×4×4 k-mesh, 3 steps): 10 s on 4 vCPUs (Intel Xeon).", "r²SCAN single point with band energies, 2 runs (8 atoms, 4×4×4 k-mesh): 9 s (bands at 2 k-points) and 14 s (bands at 32 k-points) on 4 vCPUs (Intel Xeon).", "Together these used 4.6 vCPU-minutes."]}}